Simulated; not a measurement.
{"formula": "Cu10Te4S13", "space_group": "Cm", "property": "point defect", "of": {"defect": "P on S's site", "site": ["S", "2a", 0.7419, 0, 0.7711]}, "method": {"name": "r²SCAN supercell at one k-point, searched from several starting structures in PBEsol, corrected for its size, and set against HSE06's band edges", "program": "VASP 6.6.1, with our DFT code for the band edges and the permittivity, and pydefect 0.10.1 for the correction", "known_error": "Twenty-four acceptors' levels were 0.26 eV from measured ones on average, and mostly too deep; formation energies were 0.5 eV off for Schottky and Frenkel pairs, nearly all in halides, and a like calculation of neutral oxygen vacancies was 0.8 eV off."}, "notes": ["Only the nearest neighbours are listed, so longer bonds may be left out.", "The remaining notes are on the crystal's structure and ground state.", "r²SCAN puts Cu's and Ag's filled d levels too high, so such a compound's gap is typically 0.6 to 1.1 eV too narrow, and can close."], "caution": "Some of these results are doubtful; see the notes after them.", "structure": {"cell": {"a": 10.142, "b": 14.619, "c": 8.914, "beta": 124.49}, "sites": [["Cu", "2a", 0, 0, 0], ["Cu", "2a", 0.4311, 0, 0.9897], ["Cu", "4b", 0.0952, 0.3742, 0.7456], ["Cu", "4b", 0.2147, 0.2545, 0.4976], ["Cu", "4b", 0.3305, 0.1098, 0.2265], ["Cu", "4b", 0.3356, 0.3747, 0.2451], ["Te", "2a", 0.2112, 0, 0.5283], ["Te", "2a", 0.6991, 0, 0.4696], ["Te", "4b", 0.4698, 0.2646, 0.9831], ["S", "2a", 0.2286, 0, 0.02], ["S", "2a", 0.7419, 0, 0.7711], ["S", "2a", 0.9631, 0, 0.2229], ["S", "4b", 0.0781, 0.3867, 0.9921], ["S", "4b", 0.1995, 0.2363, 0.7438], ["S", "4b", 0.3419, 0.1263, 0.4807], ["S", "4b", 0.3693, 0.3747, 0.5203], ["S", "4b", 0.453, 0.2401, 0.2453]], "relaxed_in": "r²SCAN", "starting_structure": "a calculated one from the Open Quantum Materials Database"}, "values": {"host_band_gap_eV": 1.25, "stable_charges": [0, -1], "further_charges_may_be_stable": true, "transition_levels": [{"charges": "0/-1", "above_valence_band_eV": null, "below_conduction_band_eV": null}], "formation_energy_with_fermi_level_at_valence_band_top_eV": {"0": null, "-1": 2.93}, "formation_energy_with_fermi_level_in_mid_gap_eV": 2.3, "growth_for_these_energies": {"favours_the_defect": "most", "chemical_potentials_from_elements_at_0_K_eV": {"P": -1.22, "S": 0.0}, "in_equilibrium_with": ["the phases into which the crystal would decompose, in its place", "elemental S", "solid CuS from our own calculations", "solid Cu₃PS₄ from the Materials Project"]}}, "ground_state": {"method": "r²SCAN", "program": "our DFT code", "energy_above_hull_meV_per_atom": 19, "magnetic_order": "none"}, "notes_on_the_results": {"notes": ["Charges from +1 to −1 were calculated, in a supercell of 54 atoms whose images lie 10.1 Å apart. There, at one mean-value k-point, away from Γ, VASP relaxed eleven defect structures with PBEsol, and then, with r²SCAN, the best at each charge that the defect held. A relaxation stops, often at its first step in the second functional, once it is predicted to gain under 4 meV more in the first or 8 meV in the second, and that gain is counted. One that runs out of steps may have up to 50 meV left. The size correction (after Kumagai and Oba) uses a static permittivity of 12.5 to 13.7 by axis. Of three sites it is on the one that is lowest at a charge of −1, by 0.10 and 0.37 eV in PBEsol. Its other charges were started only there, and on another site its levels may differ. Of the eight sites that S has, only three were calculated.", "Aligned by the mean electrostatic potential, HSE06's valence-band top lies 0.63 eV below r²SCAN's, and its conduction-band bottom 0.03 eV above r²SCAN's, whose gap is 0.58 eV with the supercell's settings. These values leave out spin–orbit coupling, which narrows the ground state's gap by 0.02 eV. Unless it is said below, a deep level stays put while those edges move, so its depth changes by that edge's shift.", "The level (0/−1) is shallow: no deeper state of its hole was found by a search that began in PBEsol, and a hydrogen-like model with a calculated band mass of 0.87 free-electron masses binds it by roughly 0.067 eV. It isn't clear whether one of its orbitals shifts with a band edge from r²SCAN to HSE06, which leaves its acceptor level (between 0.07 and 0.69 eV above the valence-band top) unsettled.", "At a charge of −1, it has 3 Cu at 2.23 to 2.25 Å and 1 Te at 2.44 Å, where S had 3 Cu at 2.23 to 2.29 Å and 1 Te at 2.47 Å.", "These energies put the crystal 19 meV per atom above its competing phases of other formulas, which is within the functional's error, so it is taken as level with them, which narrows the chemical potentials' range or fixes them.", "These numbers aren't settled, and are only for information. With the Fermi level at the valence-band top, the formation energy came out at 2.86 eV at a charge of 0. Counted from the valence-band top, the runs put the level (0/−1) at 0.07 eV.", "With the Fermi level at the valence-band top, the formation energy is 3.13 eV at a charge of +1. By these runs that charge is never stable, and in a larger cell the defect may not keep it."]}, "run_times": {"this_property": ["Our DFT code, HSE06 single point with band energies (27 atoms, 3×3×3 k-mesh, bands at 5 k-points): 6.3 min on 32 vCPUs (AMD EPYC).", "Our DFT code, r²SCAN single point with band energies (27 atoms, 32 k-points, bands at 4 k-points): 13 s on 16 vCPUs (AMD EPYC).", "Our DFT code, r²SCAN DFPT Γ-point phonons, permittivity and Born charges with their ground state (27 atoms, 45 k-points, 135-point k-mesh for the density and further k-points of its own for the field's response): 14 min on 16 vCPUs (AMD EPYC).", "pydefect, finite-size charge corrections, 10 runs: 2 to 3 s each on 4 vCPUs (AMD EPYC), summing to 23 s.", "Its runs, timed or not, include those on the perfect crystal, and any on an element, but not those behind its hull of competing phases."]}}